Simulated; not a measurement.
{"formula": "RbKTe", "space_group": "Pnma", "property": "spin–orbit splittings at the band edges", "method": {"name": "r²SCAN with spin–orbit coupling", "program": "dft", "known_error": "In our tests on 11 semiconductors with no atom heavier than tellurium, r²SCAN's split-off energies were typically 5% under the measured ones (in Carrier and Wei, arXiv:cond-mat/0403409), while its gaps are usually too narrow, and its spin splittings have had only one test against measurement (Sakano et al., arXiv:1205.3005)."}, "notes": ["The bands, and so the gap, were made self-consistent with spin–orbit coupling, with no atom moved.", "The crystal has an inversion, which with time reversal keeps every level twofold, so no band's spins are split.", "The remaining notes are on the crystal's structure and ground state.", "The gap in r²SCAN+rVV10 is typically 20 to 30% too narrow, by our tests.", "With spin–orbit coupling a gap in r²SCAN+rVV10 is usually too narrow, so it needn't be nearer the real one than the gap without."], "structure": {"cell": {"a": 8.906, "b": 5.451, "c": 10.41}, "sites": [["Rb", "4c", 0.0238, 0.25, 0.1837], ["K", "4c", 0.1506, 0.25, 0.5736], ["Te", "4c", 0.2607, 0.25, 0.889]], "relaxed_in": "r²SCAN+rVV10", "starting_structure": "a calculated one from the Alexandria database"}, "values": {"r²SCAN_gap_without_the_coupling_eV": 2.53, "r²SCAN_gap_with_the_coupling_eV": 2.36, "valence_top_at": "Γ", "conduction_bottom_at": "Γ", "valence_spin_splitting_meV": 0, "valence_spin_splitting_coefficient_α_eV_Å": 0, "conduction_spin_splitting_meV": 0, "conduction_spin_splitting_coefficient_α_eV_Å": 0}, "ground_state": {"method": "r²SCAN+rVV10", "program": "dft", "energy_above_hull_meV_per_atom": 0, "magnetic_order": "none"}, "notes_on_the_results": {"notes": ["Without the coupling, neither edge is a threefold level that lies clear of the other bands, so no split-off energy is given."]}, "run_times": {"this_property": ["r²SCAN single point, 2 runs (12 atoms): 12 s (24 k-points) and 17 s (90 k-points) on 4 vCPUs (Intel Xeon).", "r²SCAN single point with band energies (12 atoms, 24 k-points, bands at 58 k-points): 14 s on 16 vCPUs (Intel Xeon).", "r²SCAN single point with band energies (12 atoms, 24 k-points, bands at 4 k-points): 10 s on 4 vCPUs (Intel Xeon).", "r²SCAN+SOC single point with band energies (12 atoms, 24 k-points, with a search for the band edges over many further k-points): 9 s on 16 vCPUs (AMD EPYC).", "Together these used 8.7 vCPU-minutes."]}}